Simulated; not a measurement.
{"formula": "Sr3Pt2Ga3", "space_group": "Cmcm", "property": "optical response and colour of a metal", "method": {"name": "r²SCAN", "program": "dft", "known_error": "In our tests on 21 metals, its reflectance near 633 nm missed the measured one by 4 percentage points in the median, but by 19 to 28 in copper, TiN and AuAl₂, and in an earlier test by 38 in VN."}, "notes": ["The spectrum is that of independent particles, without local fields or spin–orbit coupling. The free electrons' damping isn't calculated, but taken as 0.1 eV. The transitions between bands are smeared by 0.1 eV, and their lifetimes, which would smooth peaks and dips, are left out.", "A reflectance is a flat surface's at normal incidence, and the colour is that of its mirror reflection in daylight. They and ε are means over polarisations. The film is free-standing and has that mean ε, and the sunlight is AM1.5G. The sphere is far smaller than the wavelength, and a value for a range is a mean over photon energy.", "The lowest plasmon is taken as the first energy at which ε₁ rises through zero with an ε₂ under 2, or under 5 if that zero is sharp. The strongest peak of energy loss can lie far higher. Over 8 eV ε₁ often grazes zero, so the plasmon can be many eV wide, and another zero could have counted. Its energy hasn't been tested against measurement."], "values": {"unscreened_plasma_energy_of_free_electrons_eV": 3.02, "least_unscreened_plasma_energy_over_polarisations_eV": 1.71, "polarisation_of_plasmon_and_onset": "along a", "lowest_plasmon_eV": 11.9, "interband_onset_eV": null, "reflectance_percent": {"450 nm": 44, "550 nm": 48, "633 nm": 52, "650 nm": 54}, "permittivity_at_633_nm": {"ε1": -3.5, "ε2": 11}, "interband_ε2": {"0.5 eV": 89, "0.75 eV": 55, "1 eV": 28, "1.25 eV": 19, "1.5 eV": 13, "2 eV": 11, "3 eV": 8.3, "5 eV": 5.4}, "plasmonic_quality_−ε1/ε2_at_633_nm": 0.33, "colour_CIELAB": {"L*": 76, "a*": 0, "b*": 4, "C*": 4}, "sunlight_absorbed_by_an_opaque_piece_percent": 41, "daylight_through_a_10_nm_film_percent": 38, "width_of_hyperbolic_range_eV": 0.0, "absorption_of_a_small_sphere_in_water_um2_per_um3": {"400 to 700 nm": 26, "700 to 1350 nm": 7.1}, "mean_interband_ε2_from_800_to_2500_nm": 37}, "structure": {"cell": {"a": 4.36, "b": 11.452, "c": 15.899}, "sites": [["Sr", "4c", 0, 0.1441, 0.25], ["Sr", "8f", 0, 0.4402, 0.1059], ["Pt", "8f", 0, 0.2725, 0.6088], ["Ga", "4c", 0, 0.844, 0.25], ["Ga", "8f", 0, 0.1676, 0.0381]], "relaxed_in": "r²SCAN", "starting_structure": "a calculated one from the Alexandria database"}, "ground_state": {"method": "r²SCAN", "program": "dft", "energy_above_hull_meV_per_atom": 27, "magnetic_order": "none"}, "notes_on_the_results": {"notes": ["The free electrons' plasma energy is 3.02 eV (4.4 along a, 1.7 along b and 2.3 along c). The plasmon is given for light polarised along a, where the crystal conducts best. That polarisation's ε₁ first rises through zero at 5.78 eV, but with an ε₂ of 2.9 that is too damped to count as a plasmon. With such a loss a zero counts only if its width is under a fifth of its energy, and this one's width is 3.50 eV. The lowest zero that is sharp, or has little loss, is the plasmon at 11.90 eV.", "For light polarised along a, the ε₂ of the transitions between bands is already over 1 at 0.3 eV, the lowest energy that is looked at, so no onset is given. A clear window, in which it stays under 1 just above the plasmon, is looked for only where the plasmon lies under 5 eV.", "At 633 nm, by axis, ε is −7.4 + 8.9i along a, 0.58 + 9.6i along b and −3.8 + 14i along c. Depending on the polarisation, it reflects 63% along a, 40% along b and 54% along c, a contrast of 22 points by the unrounded values.", "The absorption of a small sphere of it in water has no strong, clear peak between 0.5 and 5 eV, but rises to 80 μm² per μm³ by 5 eV. The sphere's plasmon needs ε₁ near −3.5 and a small ε₂.", "From 1.90 eV to 3.00 eV, ε₁ is negative for one polarisation and positive for another, and that is the widest of several such stretches. But to count as hyperbolic it has to be larger in size than ε₂ in both, and no such range is 0.05 eV wide. Within that stretch it comes nearest at 2.24 eV, where ε is −4.7 + 8.2i along a, 1.9 + 9.6i along b and −2.3 + 14i along c."]}, "run_times": {"this_property": ["r²SCAN single point with independent-particle optics (16 atoms, 160 k-points, 40-point k-mesh for the optics, 268 bands, k·p interpolation between the k-points): 93 s on 16 vCPUs (AMD EPYC)."]}}